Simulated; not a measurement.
{"formula": "EuCdSn", "space_group": "P6_3mc", "property": "magnetic moments under pressure", "method": {"name": "r²SCAN, from cells of slightly less and more volume with the shape and atoms relaxed, at 0 K", "program": "dft", "known_error": "In our tests of r²SCAN on three strongly magnetic metals, the net moment's fall with pressure was within 12% of the measured one in two of them, but three times too small in YFe₂, and in 29 crystals whose d ln m/d ln V was 1 or more, another meta-GGA found no magnetic order in half, and typically differed by a factor of two in the rest."}, "notes": ["The values leave out spin–orbit coupling.", "The remaining notes are on the crystal's structure and ground state.", "r²SCAN puts Eu's filled 4f levels too high, which narrows the gap of a compound of divalent Eu or closes it, and its volume can be 5% too small.", "r²SCAN can choose the wrong magnetic order in a metal."], "structure": {"cell": {"a": 4.94, "c": 7.853}, "sites": [["Eu", "2a", 0, 0, 0], ["Cd", "2b", "1/3", "2/3", 0.2022], ["Sn", "2b", "1/3", "2/3", 0.7889]], "relaxed_in": "r²SCAN", "starting_structure": "a calculated one from the Materials Project"}, "values": {"log_moment_slope_with_log_volume": -0.02, "hydrostatic_bulk_modulus_GPa": 44.4}, "ground_state": {"method": "r²SCAN", "program": "dft", "energy_above_hull_meV_per_atom": 0, "magnetic_order": "ferromagnetic"}, "notes_on_the_results": {"notes": ["With 2% less and more volume (steps of 0.02 in ln V), and the shape and atoms relaxed, in the same magnetic order, the pressure changes by +0.93 and −0.85 GPa, which is a bulk modulus of 44.4 GPa. Each 1% of volume changes a by 0.23% and c by 0.55%.", "The integral of the spin density's size, which is 2.41 μB per atom, changes by +0.04% when squeezed and by −0.04% when stretched, so d ln m/d ln V is −0.02. The net moment changes by +0.002 and −0.002 μB per formula unit.", "The remaining notes are on the crystal's structure and ground state.", "Spin–orbit coupling takes the ground state's density of states at the Fermi level from 0.14 to 0.38 per eV per atom."]}, "run_times": {"this_property": ["r²SCAN relaxation in a fixed cell, 5 runs (6 atoms, 700 k-points, spin-polarised, 2 steps): 22 to 29 s each on 16 vCPUs (AMD EPYC), summing to 2.0 min."]}}